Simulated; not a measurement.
{"formula": "Ba6Pt2HI3", "space_group": "C2/m", "property": "orbital make-up of the electronic states", "method": {"name": "r²SCAN+rVV10, with Löwdin's projections of the states", "program": "our DFT code", "known_error": "In our tests on 61 crystals, our DFT code and VASP agreed within 0.05 eV on a centre and 1 point on a share nine times in ten, but another choice of orbitals often changes a share by 10 to 60% of itself, and typically moves a centre by 0.1 eV, or by 0.3 for an early metal's d and 0.7 for a metal's p."}, "notes": ["Our DFT code projects the states on free atoms' orbitals, made orthogonal by Löwdin's method, and our own script averages over energy, so counts and shares are approximate.", "A shell's centre is the mean energy of the middle 80% of its filled states, over all its element's atoms, and its marks are the means around their 10% and 90% points. Its count includes its share of the bonds, so a formally empty shell has one too.", "Energies are from the Fermi level, and states are counted down to −12 eV, or −17 for Ba 5p and I 5p. A shell may have gaps between its marks, so its centre is a mean and needn't be a level. Weight in a distant band can pull a mark far out, and the centre too.", "Densities of states are of both spins, and are converged to about 5%, except beside narrow peaks and in dips. Those at the Fermi level are averaged over about 0.1 eV, so beside a steep edge they take in its tail.", "The rest of the states lies in shells that aren't named, such as most elements' outer s, or in no orbital, as between the atoms. Most metals' empty p shells aren't projected on, so their neighbours' counts and shares take in part of that weight.", "The empty d shell of Ba is projected on for the shares, and not for the counts.", "The d shell of Ba is wide enough to take in part of the neighbours' states, so its weight at the Fermi level can be too high.", "These states are calculated without spin–orbit coupling, which would split Ba 5p, I 5p and Pt 5d."], "values": {"filled_shells": {"Ba 5p": {"electrons_per_atom": 6.0, "centre_eV": -14.45, "lower_mark_eV": -14.8, "upper_mark_eV": -14.1}, "Pt 5d": {"electrons_per_atom": 9.5, "centre_eV": -3.15, "lower_mark_eV": -3.5, "upper_mark_eV": -3.0}, "H 1s": {"electrons_per_atom": 1.6, "centre_eV": -4.03, "lower_mark_eV": -4.4, "upper_mark_eV": -3.8}, "I 5p": {"electrons_per_atom": 5.7, "centre_eV": -4.85, "lower_mark_eV": -5.4, "upper_mark_eV": -4.1}}, "states_at_the_fermi_level_per_eV_per_atom": 0.71, "mean_states_per_eV_per_atom_in_ranges_from_the_fermi_level": {"−1.5 to 0 eV": 0.22, "−0.3 to 0 eV": 0.62, "0 to 0.3 eV": 0.56, "0 to 1.5 eV": 0.74}, "shares_at_the_fermi_level_percent": {"Ba 5d": 71, "I 5p": 3, "Pt 5d": 1, "the rest": 25}, "states_at_the_fermi_level_per_eV_per_atom_of_its_element": {"Ba 5d": 1.01, "Pt 5d": 0.053, "H 1s": 0.014, "I 5p": 0.087}}, "structure": {"cell": {"a": 7.728, "b": 13.372, "c": 8.96, "beta": 106.68}, "sites": [["Ba", "4i", 0.2652, 0, 0.7992], ["Ba", "8j", 0.232, 0.1656, 0.1992], ["Pt", "4g", 0, 0.3335, 0], ["H", "2a", 0, 0, 0], ["I", "2d", 0, 0.5, 0.5], ["I", "4h", 0, 0.1685, 0.5]], "relaxed_in": "r²SCAN+rVV10", "starting_structure": "a calculated one from the Alexandria database"}, "ground_state": {"method": "r²SCAN+rVV10", "program": "our DFT code", "energy_above_hull_meV_per_atom": 28, "magnetic_order": "none"}, "notes_on_the_results": {"notes": ["Within 1.5 eV of the Fermi level the density of states, per eV and atom and averaged over about 0.1 eV, is highest (1.13) at +1.35 eV. Unaveraged, it is under 0.002, as in a gap or a very light band, from about −2.88 to −1.13 eV."]}, "run_times": {"this_property": ["Our DFT code, r²SCAN+rVV10 single point with density of states, 2 runs (12 atoms, 144 k-points, 800-point k-mesh for the density of states): 78 s to 2.0 min each on 16 vCPUs (Intel Xeon).", "Of these, the runs added for the analysis of the shells (methods run: r²SCAN+rVV10) used 21 vCPU-minutes.", "Of these, the runs added for the analysis of the Fermi level (methods run: r²SCAN+rVV10) used 33 vCPU-minutes.", "A calculation may also rest on runs that weren't added for it."]}}